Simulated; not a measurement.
{"formula": "Pd7AgAs2", "space_group": "I4/mmm", "property": "orbital make-up of the electronic states", "method": {"name": "r²SCAN, with Löwdin's projections of the states", "program": "our DFT code", "known_error": "In our tests on 61 crystals, our DFT code and VASP agreed within 0.05 eV on a centre and 1 point on a share nine times in ten, but another choice of orbitals often changes a share by 10 to 60% of itself, and typically moves a centre by 0.1 eV, or by 0.3 for an early metal's d and 0.7 for a metal's p."}, "notes": ["Our DFT code projects the states on free atoms' orbitals, made orthogonal by Löwdin's method, and our own script averages over energy, so counts and shares are approximate.", "A shell's centre is the mean energy of the middle 80% of its filled states, over all its element's atoms, and its marks are the means around their 10% and 90% points. Its count includes its share of the bonds, so a formally empty shell has one too.", "Energies are from the Fermi level, and states are counted down to −12 eV, or −17 for As 4s and As 4p. A shell may have gaps between its marks, so its centre is a mean and needn't be a level. Weight in a distant band can pull a mark far out, and the centre too.", "Densities of states are of both spins, and are converged to about 5%, except beside narrow peaks and in dips. Those at the Fermi level are averaged over about 0.1 eV, so beside a steep edge they take in its tail.", "The rest of the states lies in shells that aren't named, such as most elements' outer s, or in no orbital, as between the atoms. Most metals' empty p shells aren't projected on, so their neighbours' counts and shares take in part of that weight."], "structure": {"cell": {"a": 4.029, "c": 19.966}, "sites": [["Pd", "2a", 0, 0, 0], ["Pd", "4d", 0, 0.5, 0.25], ["Pd", "8g", 0, 0.5, 0.1003], ["Ag", "2b", 0, 0, 0.5], ["As", "4e", 0, 0, 0.1706]], "relaxed_in": "r²SCAN", "starting_structure": "a calculated one from the Alexandria database"}, "values": {"filled_shells": {"Pd 4d": {"electrons_per_atom": 9.3, "centre_eV": -2.99, "lower_mark_eV": -5.2, "upper_mark_eV": -1.2}, "Ag 4d": {"electrons_per_atom": 9.8, "centre_eV": -4.16, "lower_mark_eV": -5.1, "upper_mark_eV": -1.9}, "As 4s": {"electrons_per_atom": 1.6, "centre_eV": -12.38, "lower_mark_eV": -13.1, "upper_mark_eV": -5.0}, "As 4p": {"electrons_per_atom": 3.4, "centre_eV": -5.15, "lower_mark_eV": -6.6, "upper_mark_eV": -1.1}}, "states_at_the_fermi_level_per_eV_per_atom": 0.45, "mean_states_per_eV_per_atom_in_ranges_from_the_fermi_level": {"−1.5 to 0 eV": 0.84, "−0.3 to 0 eV": 0.38, "0 to 0.3 eV": 0.52, "0 to 1.5 eV": 0.38}, "shares_at_the_fermi_level_percent": {"Pd 4d": 52, "As 4p": 25, "As 4s": 3, "Ag 4d": 2, "the rest": 18}, "states_at_the_fermi_level_per_eV_per_atom_of_its_element": {"Pd 4d": 0.33, "Ag 4d": 0.11, "As 4s": 0.064, "As 4p": 0.56}}, "ground_state": {"method": "r²SCAN", "program": "our DFT code", "energy_above_hull_meV_per_atom": 30, "magnetic_order": "none"}, "notes_on_the_results": {"notes": ["Within 1.5 eV of the Fermi level the density of states, per eV and atom and averaged over about 0.1 eV, is highest (1.83) at the lower end of that range. Within 1.5 eV of the Fermi level it is lowest (0.25) at +1.20 eV."]}, "run_times": {"this_property": ["Our DFT code, r²SCAN single point with density of states (10 atoms, 9×9×9 k-mesh, 17×17×17 k-mesh for the density of states): 31 s on 16 vCPUs (AMD EPYC)."]}}